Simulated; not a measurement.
{"formula": "Ti3PtN", "space_group": "Pm-3m", "property": "electric field gradients and quadrupole couplings", "method": {"name": "r²SCAN", "program": "dft", "known_error": "In our tests on 74 crystals, 83 quadrupole couplings of various elements lay typically 10% from the measured ones, and within 25% four times in five, though small ones can be far off."}, "notes": ["The gradients are for atoms at rest. Vzz is the tensor's principal value of largest size. A coupling is the size of eQVzz/h, for the isotope's tabulated quadrupole moment Q (Stone, IAEA, INDC(NDS)-0833, 2021).", "Spin–orbit coupling is left out, which can move the gradients at and beside Pt. In our tests it moved some heavy elements' by next to nothing, and Bi's in Bi₂Se₃ by over half."], "values": {"sites": {"Ti": {"Vzz_1e21_V_per_m2": -7.76, "asymmetry": 0.0, "Vzz_axis": "along ⟨100⟩ (towards a neighbouring N)", "isotope": "49Ti", "quadrupole_coupling_size_MHz": 46.3, "highest_NQR_line_MHz": 9.93}, "Pt": {"Vzz_1e21_V_per_m2": 0.0}, "N": {"Vzz_1e21_V_per_m2": 0.0}}}, "structure": {"cell": {"a": 4.08}, "sites": [["Ti", "3c", 0, 0.5, 0.5], ["Pt", "1a", 0, 0, 0], ["N", "1b", 0.5, 0.5, 0.5]], "relaxed_in": "r²SCAN", "starting_structure": "a calculated one from the Alexandria database"}, "ground_state": {"method": "r²SCAN", "program": "dft", "energy_above_hull_meV_per_atom": 18, "magnetic_order": "none"}, "notes_on_the_results": {"notes": ["Among the atoms of Ti, Vzz lies along 3 different directions.", "The remaining notes are on the crystal's structure and ground state.", "The crystal lies 18 meV per atom above another structure of this formula, one from Alexandria in space group R-3c."]}, "run_times": {"this_property": ["r²SCAN single point with electric field gradients, 2 runs (5 atoms): 7 s (2,916 k-points) and 10 s (5,488 k-points) on 4 vCPUs (AMD EPYC)."]}}